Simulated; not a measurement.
{"fragment": "Al(iPr-amd)I2", "formula": "AlC8H17N2I2", "abbreviations": {"iPr-amd": "N,N'-diisopropylacetamidinate, C8H17N2"}, "face": "θ-CuAl₂(001)", "about": "Part of a network of reactions for the thermal atomic layer deposition of CuAl2 on itself. The slab was cut from the crystal at rev-vdW-DF2's lattice (a = 6.044, c = 4.870 Å), and is 7.1 Å thick, with its lowest 55% of atoms held and Al outermost. In rev-vdW-DF2 it had the lowest surface energy of 29 endings of 9 low-index faces that aren't polar, each in its smallest cell, at chemical potentials midway between those of the film's equilibria with its two neighbouring solids. In rev-vdW-DF2's tests of this slab with Cl, CO and an adatom, a finer k-mesh than the energies' moved an energy of adsorption by up to 0.07 eV (5.8%), a wider cell (where the site was the same) by 0.02 eV (1.8%), and more held layers by 0.10 eV (8.0%), where the percentages are of those energies' mean size. The film is taken to be this form of the crystal, though it may grow in another, or be amorphous.", "method": "Plane-wave PAW DFT. rev-vdW-DF2 made the structures and vibrations, from starts that learned potentials proposed, and r²SCAN+rVV10, optB88-vdW and RPBE are single points on those structures. optB88-vdW is close kin to rev-vdW-DF2, so their agreement shows little, and RPBE has no dispersion, so it binds large fragments too weakly. A star marks what is adsorbed. Each fragment is alone in its cell on a clean face, where a film that grows is crowded and rough. Energies are electronic, with no zero-point energy unless they say so. The slab is Al80Cu30, with its lowest 60 atoms held, in a cell of 1.83 nm² by 27.5 Å, with a dipole correction. Its k-mesh is 2×2 shifted for structures and 3×3 for energies, which are extrapolated from a Gaussian smearing of 0.2 eV. Each energy had a search for lower electronic states. rev-vdW-DF2's also tested for a magnet, and the other methods have spin only where it found one. Free molecules and solids were relaxed in rev-vdW-DF2 too, in cells and meshes of their own, and each method has one cutoff for them and the slab. Atoms count as bonded within 1.22 times the sum of their covalent radii plus 0.1 Å, and hollows of different stacking aren't told apart. Wavenumbers are with the slab held still, so by the reduced mass the stretch of a bond to one of its atoms is too low, by up to about half where that atom is much the lighter.", "search": "The learned potential PET-MAD relaxed 112 starts, which were made by docking it at random sites. It then tried 96 changes to the lowest. Another learned potential relaxed 144 more starts. DFT relaxed 5 of the proposed structures.", "known_errors": ["Against 9 binding energies of H, O and small molecules on Ru, Rh and Ir, derived from measurements, the mean absolute error was 0.33 eV (29% of the mean size) in rev-vdW-DF2, 0.49 (43%) in r²SCAN+rVV10, 0.33 (29%) in optB88-vdW and 0.29 (25%) in RPBE. In rev-vdW-DF2, all of them were too strong. RPBE's error is mostly that of NH₃ and two alkanes, which it binds too weakly or not at all. In rev-vdW-DF2, 7 differences between them of over 0.2 eV (0.61 on average) were 25% off, and 100% had the right sign. So rev-vdW-DF2 missed our pass mark (0.2 eV and 25%, with differences under 50% off and 85% right in sign). Trends between faces are barely tested. No measured case had a halogen, a precursor or a large ligand, or was on Mo or a compound.", "In all 26 whole reactions that were checked against tabulated enthalpies (of metal halides, carbonyls and RuO₄), all four methods put the way from the gaseous precursor to the film too far uphill, by a mean 1.6 to 1.9 eV a molecule (47% to 57% of the mean size). Their spread doesn't show this error, and how it's shared among the steps is unknown.", "A random 75 early fragments were searched again, about three times as hard and from another seed. In rev-vdW-DF2 that found a state over 0.1 eV lower (3% of a mean formation energy) in 6 of them, by at most 0.8 eV. The larger ones among them had had about 50 to 65 starts on PET-MAD, where later ones have 112."], "first_starts_that_became_something_else_on_PET-MAD": {"Al(iPr-amd)I* + I*": 52, "Al(iPr-amd)* + 2 I*": 1}, "adsorption_energy_eV": {"reaction": "Al(iPr-amd)I2(g) → Al(iPr-amd)I2*", "rev-vdW-DF2": -1.4, "r²SCAN+rVV10": -1.49, "optB88-vdW": -1.47, "RPBE": 1.08, "range": "2.57 eV, 189% of their mean size (0.09 eV without RPBE)", "signs": "differ, but only by RPBE's"}, "formation_energy_eV": {"reaction": "Al(solid) + 8 CH4(g) + 2 NH3(g) + 2 HI(g) → Al(iPr-amd)I2* + 11.5 H2(g)", "rev-vdW-DF2": 1.86, "r²SCAN+rVV10": 2.49, "optB88-vdW": 1.43, "RPBE": 6.27, "range": "4.84 eV, 161% of their mean size (1.06 eV without RPBE)", "signs": "agree"}, "desorption": {"about": "Whole, by detailed balance with an ideal gas, assuming that every collision sticks with no barrier, on 15 sites a nm². It may react sooner. The adsorbate's atoms vibrate harmonically on a rigid slab, with imaginary modes and those under 50 cm⁻¹ raised to that, which understates the entropy of what is loosely bound.", "°C": [200, 300, 400], "rev-vdW-DF2_zero_point_change_on_adsorbing_eV": -0.02, "free_energy_of_adsorption_at_10_Pa_eV": {"rev-vdW-DF2": [0.3, 0.65, 1.0], "r²SCAN+rVV10": [0.2, 0.56, 0.91], "optB88-vdW": [0.23, 0.58, 0.93]}, "log10_rate_constant_per_s": {"rev-vdW-DF2": [6.8, 9.3, 11.0], "r²SCAN+rVV10": [5.8, 8.5, 10.3], "optB88-vdW": [6.0, 8.7, 10.5], "range": [1.0, 0.8, 0.7]}, "unbound_at_this_structure_or_too_weakly_bound_for_a_rate_in": ["RPBE"]}, "in_rev-vdW-DF2": {"bonded": "Al to 4 Al and 1 Cu; C to 1 Al; N to 1 Al (×2); I to 1 Al (×2)", "bonds_to_the_slab_Å": {"Al1–Cu(s)": [2.58], "Al1–Al(s)": [2.8, 2.82, 3.07, 3.15], "C6–Al(s)": [2.21], "N7–Al(s)": [2.01], "N18–Al(s)": [1.94], "I29–Al(s)": [2.84], "I30–Al(s)": [2.83]}, "own_bonds_Å": {"Al1–C6": 2.55, "C2–C6": 1.52, "Al1–N7": 2.0, "C6–N7": 1.51, "N7–C8": 1.51, "C8–C10": 1.53, "C8–C14": 1.53, "Al1–N18": 2.02, "C6–N18": 1.53, "N18–C19": 1.51, "C19–C21": 1.53, "C19–C25": 1.53, "Al1–I29": 2.8, "Al1–I30": 2.88}, "bader_charge_e": -1.88, "bader_charges_e": {"Al1": 1.94, "C2": 0.01, "C6": -0.04, "N7": -1.48, "C8": 0.31, "C10": 0.01, "C14": 0.02, "N18": -1.49, "C19": 0.31, "C21": 0.02, "C25": 0.01, "I29": -0.71, "I30": -0.7}, "work_function_eV": {"clean": 4.06, "with_it": 3.71}, "d_band_centre_of_the_bonded_atoms_when_clean_eV": -3.83, "largest_move_of_a_slab_atom_Å": 0.53, "wavenumbers_cm-1": "31 45 49 75 80 89 89 97 114 117 138 154 159 179 193 201 223 235 237 254 271 275 299 301 313 339 373 399 411 420 435 489 569 632 678 711 733 830 839 895 902 918 920 924 950 1026 1066 1079 1098 1103 1110 1123 1143 1157 1291 1296 1341 1342 1350 1352 1361 1366 1372 1414 1415 1424 1427 1433 1442 1450 1452 1457 1461 2906 2907 2928 2930 2937 2948 2955 2989 2994 2999 3003 3009 3017 3019 3026 3033 3043", "structure_Å": "Al1 0.00 0.00 1.86; C2 -2.11 3.14 2.78; H3 -2.00 2.97 3.86; H4 -1.72 4.13 2.54; H5 -3.19 3.18 2.56; C6 -1.44 2.10 1.89; N7 -1.87 0.66 2.06; C8 -2.83 0.20 3.13; H9 -2.97 -0.86 2.86; C10 -4.22 0.84 3.12; H11 -4.26 1.77 3.71; H12 -4.95 0.14 3.55; H13 -4.56 1.08 2.10; C14 -2.27 0.22 4.55; H15 -2.96 -0.34 5.21; H16 -2.20 1.24 4.95; H17 -1.29 -0.26 4.62; N18 0.08 2.01 2.02; C19 0.90 2.65 3.11; H20 1.91 2.30 2.87; C21 0.59 2.17 4.53; H22 0.51 1.08 4.59; H23 -0.32 2.61 4.94; H24 1.42 2.47 5.19; C25 0.96 4.18 3.09; H26 0.05 4.66 3.46; H27 1.18 4.56 2.08; H28 1.79 4.51 3.74; I29 2.55 -0.54 2.90; I30 -0.62 -2.62 2.87; Cu(s) 0.19 -0.16 -0.71; Al(s) 2.61 -0.04 0.10; Al(s) 0.25 -2.56 0.17; Al(s) 0.63 2.18 0.17; Al(s) -2.29 -0.12 0.25; Al(s) -2.19 2.84 -0.05"}, "doubts": ["Some of these results are doubtful; see the notes after them."], "notes_on_the_results": {"doubts": ["In DFT 4 of its 5 starts didn't stay whole, and the lowest of those became Al(iPr-amd)I* + I*, so this minimum may be a high and short-lived one, whose energy is no guide to how strongly the face binds it."]}, "run_times": ["a search for a fragment's poses with the learned potential PET-MAD (140 atoms): 1,162 s on 16 vCPUs (Intel Xeon).", "relaxations with a learned potential, and not DFT (140 atoms): 31 s on one shared H100.", "rev-vdW-DF2 relaxation of a slab, 6 runs (110 to 140 atoms): 31 to 941 s each on 16 vCPUs (AMD EPYC, Intel Xeon).", "rev-vdW-DF2 single point on a slab, with a search for lower electronic states, 3 runs (110 to 140 atoms): 26 to 633 s each on 16 vCPUs (AMD EPYC, Intel Xeon).", "r²SCAN+rVV10 single point on a slab, with a search for lower electronic states, 2 runs (110 to 140 atoms): 165 to 585 s each on 16 vCPUs (AMD EPYC, Intel Xeon).", "optB88-vdW single point on a slab, with a search for lower electronic states, 2 runs (110 to 140 atoms): 61 to 157 s each on 16 vCPUs (AMD EPYC, Intel Xeon).", "RPBE single point on a slab, with a search for lower electronic states, 2 runs (110 to 140 atoms): 47 to 101 s each on 16 vCPUs (AMD EPYC, Intel Xeon).", "rev-vdW-DF2 force constants of an adsorbate by finite differences in the DFT code, 5 runs (140 atoms): 901 to 1,846 s each on 16 vCPUs (AMD EPYC, Intel Xeon)."]}